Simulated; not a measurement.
{"material": "amorphous SiO₂/largely crystalline HfO₂ with an oxide layer of 75% V and 25% Ti", "family": "dipole layers between amorphous silica and largely crystalline hafnia", "design": {"dopant": "V", "codopant": "Ti", "share": 25}, "added_cations_1e14_per_cm2": {"Ti": 1.81, "V": 5.44}, "method": "Learned potentials made this structure. NEP89 quenched the two films, and PET-MAD relaxed them, and then, with every mass set to 25 u, melted the middle of the stack at 5000 K, held it at 3200 K for 4.5 ps, cooled it to 1400 K in 9 ps and then to 100 K, and relaxed it. r²SCAN at 500 eV (PAW, Γ point, dipole correction) then relaxed it for up to 12 steps, towards 0.12 eV/Å. Atoms tagged 0 stayed where the potentials put them, and those tagged 2 moved as one body. The undoped stacks' and crystalline oxides' values were calculated beforehand in the DFT code, with the same PAW files. A threshold shift is the vacuum step of a blank, which is the same stack with a layer of HfO₂, less this stack's.", "check_against_measurements": "This method missed its check: for six elements, differences between mean shifts were 0.32 V off, where 0.25 was allowed and predicting no change gives 0.44. That supports a large change's direction, and not its size. The other quantities are unchecked. Measured with Ti alone, in other stacks: about +0.25 V for 1 nm of its oxide (Maeng et al., Applied Physics Letters 96, 082905, 2010). No measured shift was compared for V.", "limits": "There is no silicon channel, gate metal or fixed charge, and the layer was put at the interface by hand. The potentials have no explicit long-range electrostatics. PET-MAD's energies favour large dipoles more than r²SCAN's do, so it probably exaggerates differences between layers. The slab's free faces can set its gap. The melt's height is fixed by an assumed volume for each oxide, which the added thickness mostly repeats.", "note": "This is one small glass. Its step scatters from glass to glass by 0.6 to 1.2 V, depending on the layer, so only the mean of many is a prediction. A state's shares are as the DFT code divides it among the atoms, and another division would give other shares.", "zero_of_the_shifts": "The blank only adds HfO₂ to HfO₂, which should shift nothing, yet its vacuum step lies 0.26 ± 0.05 V from that of the stack with no layer, for an unknown cause. So the zero of these shifts is unsure by about that much, and those from the blank were mostly more negative than the measured ones. This layer's mean shift is negative from the blank and positive from the stack with no layer, so the calculation doesn't show which way it moves a threshold.", "threshold_shift_of_all_cells_V": {"mean": -0.222, "standard_error": 0.061, "cells": 125, "mean_from_the_stack_with_no_layer": 0.061}, "r2SCAN": {"vacuum_step_hafnia_less_silica_eV": -2.437, "slab_gap_eV": 1.47, "highest_filled_state_shares": {"Si": 0.02, "O": 0.96, "Hf": 0.01, "Ti": 0.01, "V": 0.01}, "lowest_empty_state_shares": {"Si": 0.0, "O": 0.26, "Hf": 0.02, "Ti": 0.0, "V": 0.72}, "threshold_shift_V": 0.893, "largest_force_left_eV_per_angstrom": 0.099, "dopants": {"Ti": {"effective_coordination_number": 3.94, "oxygen_bond_angstrom": 1.839, "share_of_its_oxygens_on_Si": 0.25, "share_of_its_oxygens_on_Hf": 0.62}, "V": {"effective_coordination_number": 4.14, "oxygen_bond_angstrom": 1.743, "share_of_its_oxygens_on_Si": 0.0, "share_of_its_oxygens_on_Hf": 0.73}}, "Si_O_Si_bridges": 46, "oxygens_on_one_Si": 4, "O_O_bonds": 0}, "structure_from_the_learned_potentials": {"cell_angstrom": [10.5, 10.5, 30.0], "elements": "Si O Si Si Si O O O O Si O O Si O O O O O Si O O Si O O Si Si O Si O Si O O O O Si O O Si O Si O O O Si Si O Si Si Si O Si O O O Si O O O O O O O O Si O O O O O Si O O Hf O Hf O O O O O O Hf O O O Hf Hf O Hf O O Hf Hf Hf O O Hf O Hf O O Hf Hf Hf O Hf O O O Hf O O Hf Hf Hf O O O O O O Hf O O Hf O O O O O O O O O O Hf O O Hf Hf O O O O O Ti O O O V O V O V O O V Ti O V O V O O O O O O O O O", "tags": "000010011100010000011100110110011101101110000110110000111001101111001000221212122212212122222111211121122122221122122121122111222221111112111111111111111111111111111111111", "positions_angstrom": [[8.664, 9.329, 6.386], [10.185, 8.838, 6.325], [7.684, 6.596, 6.239], [7.259, 2.282, 8.665], [7.825, 8.889, 11.86], [2.057, 10.131, 6.307], [5.978, 1.662, 7.871], [2.356, 5.92, 11.353], [4.467, 7.323, 12.018], [2.769, 2.362, 9.247], [9.453, 3.037, 5.392], [3.985, 9.291, 7.782], [4.941, 5.082, 6.412], [9.989, 10.002, 9.743], [10.035, 4.465, 7.641], [1.264, 8.725, 8.371], [8.048, 9.364, 7.906], [1.68, 3.224, 8.438], [7.469, 8.053, 8.705], [3.479, 8.741, 18.122], [3.561, 7.302, 9.54], [1.984, 9.745, 12.46], [6.226, 5.941, 5.896], [8.746, 0.332, 5.776], [5.214, 4.322, 9.323], [3.805, 6.407, 10.879], [8.416, 2.32, 7.55], [9.116, 0.627, 10.542], [4.173, 3.111, 9.391], [5.539, 1.998, 6.325], [4.389, 0.881, 6.055], [10.493, 5.835, 12.509], [0.278, 7.493, 10.459], [7.871, 1.328, 9.79], [3.386, 0.126, 7.096], [2.245, 2.06, 10.728], [0.393, 4.931, 10.042], [2.026, 5.938, 6.26], [8.4, 10.396, 11.772], [4.796, 8.905, 11.951], [6.725, 3.696, 9.284], [6.88, 1.986, 5.402], [7.811, 8.13, 5.638], [4.512, 8.522, 9.083], [0.859, 4.606, 8.555], [10.151, 1.746, 11.021], [1.05, 1.958, 11.811], [1.22, 8.806, 6.749], [0.748, 6.087, 11.129], [4.904, 5.248, 10.602], [9.922, 4.499, 6.012], [8.8, 5.603, 5.617], [1.813, 5.718, 7.86], [5.887, 7.891, 8.565], [10.055, 8.506, 14.006], [0.84, 3.256, 12.699], [6.318, 9.035, 12.489], [4.932, 5.23, 8.016], [3.539, 5.602, 5.794], [1.844, 9.509, 10.848], [1.456, 0.734, 12.794], [0.9, 5.006, 5.496], [4.781, 9.441, 10.399], [0.703, 8.928, 9.856], [7.784, 8.196, 10.334], [9.82, 9.803, 14.986], [4.967, 3.49, 6.101], [1.839, 7.519, 6.006], [8.836, 8.212, 12.933], [8.409, 1.913, 5.978], [7.998, 6.759, 7.853], [3.024, 1.074, 8.34], [6.202, 5.206, 23.082], [7.314, 3.456, 22.792], [10.286, 6.971, 16.899], [10.035, 10.454, 22.594], [7.821, 6.959, 18.953], [7.644, 1.707, 24.606], [8.621, 1.674, 20.5], [4.836, 1.703, 24.558], [10.034, 3.449, 22.59], [3.538, 10.453, 24.181], [3.59, 9.631, 12.778], [2.066, 10.452, 22.789], [7.316, 10.458, 22.792], [1.593, 8.596, 19.104], [0.95, 1.703, 23.071], [3.597, 4.634, 20.667], [0.952, 8.703, 23.074], [2.394, 8.704, 24.603], [2.393, 1.706, 24.597], [8.79, 3.453, 24.179], [0.952, 5.202, 23.072], [7.148, 1.757, 19.004], [2.662, 7.18, 19.998], [0.54, 8.774, 20.946], [6.203, 8.707, 23.08], [5.991, 5.073, 20.851], [9.405, 7.182, 20.524], [6.133, 2.128, 20.96], [4.786, 10.456, 22.598], [4.425, 6.712, 20.476], [1.984, 3.46, 20.148], [8.789, 10.456, 24.181], [7.646, 5.204, 24.608], [9.875, 10.13, 16.952], [10.088, 1.704, 24.55], [4.836, 5.205, 24.556], [2.064, 6.953, 22.79], [6.2, 1.706, 23.081], [6.854, 4.786, 16.924], [0.786, 4.855, 20.982], [3.538, 6.952, 24.182], [3.536, 3.453, 24.181], [9.889, 0.099, 20.489], [10.033, 6.952, 22.59], [4.836, 8.703, 24.553], [2.695, 3.906, 18.223], [2.393, 5.203, 24.602], [8.504, 9.022, 20.405], [3.052, 9.878, 20.324], [8.792, 6.954, 24.182], [7.646, 8.71, 24.607], [5.785, 8.134, 20.239], [7.119, 8.872, 18.765], [8.212, 0.181, 18.305], [4.785, 6.954, 22.597], [10.088, 5.201, 24.547], [4.785, 3.454, 22.598], [2.065, 3.455, 22.785], [10.088, 8.699, 24.55], [1.168, 4.387, 15.124], [3.548, 9.99, 15.76], [9.698, 4.951, 16.992], [5.721, 0.16, 19.299], [6.986, 5.194, 18.962], [5.922, 8.759, 17.1], [7.314, 6.957, 22.797], [0.965, 3.697, 16.992], [9.56, 3.559, 20.504], [4.781, 5.925, 18.532], [8.604, 5.316, 20.639], [6.305, 3.544, 14.686], [3.908, 7.04, 16.194], [1.811, 1.829, 16.248], [0.053, 4.473, 13.762], [4.535, 2.042, 16.046], [9.797, 2.3, 16.677], [3.335, 0.915, 18.229], [4.99, 3.452, 20.568], [0.328, 3.362, 18.953], [5.809, 3.469, 16.168], [0.76, 1.84, 20.971], [3.482, 5.512, 17.343], [5.501, 3.336, 18.927], [0.918, 8.702, 17.084], [3.272, 1.067, 16.481], [8.59, 3.566, 16.295], [8.842, 8.468, 17.261], [4.266, 8.604, 16.688], [8.129, 3.551, 18.922], [4.043, 0.526, 19.767], [4.179, 4.531, 16.208], [8.983, 3.905, 14.569], [0.114, 7.112, 19.002], [7.018, 2.29, 16.893], [3.6, 2.094, 20.533], [10.163, 7.176, 14.947], [1.763, 5.903, 17.152], [0.423, 10.409, 18.814], [0.999, 8.715, 13.231]]}, "structure_after_r2SCAN": {"cell_angstrom": [10.5, 10.5, 30.0], "elements": "Si O Si Si Si O O O O Si O O Si O O O O O Si O O Si O O Si Si O Si O Si O O O O Si O O Si O Si O O O Si Si O Si Si Si O Si O O O Si O O O O O O O O Si O O O O O Si O O Hf O Hf O O O O O O Hf O O O Hf Hf O Hf O O Hf Hf Hf O O Hf O Hf O O Hf Hf Hf O Hf O O O Hf O O Hf Hf Hf O O O O O O Hf O O Hf O O O O O O O O O O Hf O O Hf Hf O O O O O Ti O O O V O V O V O O V Ti O V O V O O O O O O O O O", "tags": "000010011100010000011100110110011101101110000110110000111001101111001000221212122212212122222111211121122122221122122121122111222221111112111111111111111111111111111111111", "positions_angstrom": [[8.664, 9.329, 6.386], [10.185, 8.838, 6.325], [7.684, 6.596, 6.239], [7.259, 2.282, 8.665], [7.833, 8.892, 11.84], [2.057, 10.131, 6.307], [5.978, 1.662, 7.871], [2.364, 5.916, 11.366], [4.464, 7.336, 12.024], [2.776, 2.364, 9.238], [9.453, 3.037, 5.392], [3.985, 9.291, 7.782], [4.941, 5.082, 6.412], [9.992, 10.001, 9.756], [10.035, 4.465, 7.641], [1.264, 8.725, 8.371], [8.048, 9.364, 7.906], [1.68, 3.224, 8.438], [7.469, 8.053, 8.705], [3.548, 8.777, 18.023], [3.559, 7.31, 9.554], [2.005, 9.743, 12.439], [6.226, 5.941, 5.896], [8.746, 0.332, 5.776], [5.217, 4.324, 9.32], [3.813, 6.407, 10.884], [8.416, 2.32, 7.55], [9.118, 0.63, 10.541], [4.17, 3.119, 9.404], [5.539, 1.998, 6.325], [4.389, 0.881, 6.055], [10.505, 5.842, 12.506], [0.29, 7.498, 10.469], [7.876, 1.328, 9.791], [3.386, 0.126, 7.096], [2.252, 2.042, 10.72], [0.397, 4.931, 10.047], [2.026, 5.938, 6.26], [8.407, 10.4, 11.777], [4.809, 8.912, 11.941], [6.726, 3.694, 9.288], [6.88, 1.986, 5.402], [7.811, 8.13, 5.638], [4.512, 8.522, 9.083], [0.859, 4.606, 8.555], [10.152, 1.748, 11.04], [1.065, 1.94, 11.799], [1.22, 8.806, 6.749], [0.764, 6.09, 11.117], [4.913, 5.253, 10.606], [9.922, 4.499, 6.012], [8.8, 5.603, 5.617], [1.813, 5.718, 7.86], [5.887, 7.891, 8.565], [10.076, 8.501, 13.947], [0.888, 3.244, 12.699], [6.331, 9.035, 12.477], [4.932, 5.23, 8.016], [3.539, 5.602, 5.794], [1.86, 9.517, 10.833], [1.46, 0.721, 12.791], [0.9, 5.006, 5.496], [4.788, 9.445, 10.396], [0.709, 8.932, 9.851], [7.792, 8.196, 10.329], [9.844, 9.804, 14.918], [4.967, 3.49, 6.101], [1.839, 7.519, 6.006], [8.848, 8.201, 12.901], [8.409, 1.913, 5.978], [7.998, 6.759, 7.853], [3.024, 1.074, 8.34], [6.288, 5.224, 23.005], [7.4, 3.474, 22.715], [10.368, 6.978, 16.834], [10.121, 10.472, 22.517], [7.919, 6.971, 18.868], [7.73, 1.725, 24.529], [8.709, 1.676, 20.384], [4.921, 1.721, 24.481], [10.12, 3.467, 22.513], [3.624, 10.471, 24.104], [3.606, 9.646, 12.768], [2.151, 10.47, 22.712], [7.401, 10.476, 22.716], [1.679, 8.619, 19.011], [1.036, 1.721, 22.994], [3.696, 4.66, 20.6], [1.038, 8.721, 22.997], [2.479, 8.722, 24.527], [2.479, 1.724, 24.52], [8.876, 3.471, 24.102], [1.038, 5.22, 22.995], [7.244, 1.773, 18.893], [2.757, 7.223, 19.93], [0.632, 8.794, 20.87], [6.289, 8.725, 23.003], [6.089, 5.086, 20.774], [9.49, 7.202, 20.442], [6.221, 2.146, 20.872], [4.872, 10.474, 22.521], [4.512, 6.736, 20.394], [2.085, 3.491, 20.08], [8.875, 10.474, 24.104], [7.732, 5.222, 24.531], [9.951, 10.147, 16.868], [10.173, 1.722, 24.474], [4.922, 5.223, 24.48], [2.15, 6.971, 22.713], [6.285, 1.724, 23.004], [6.944, 4.813, 16.84], [0.874, 4.87, 20.909], [3.624, 6.97, 24.105], [3.622, 3.471, 24.104], [9.997, 0.117, 20.421], [10.118, 6.97, 22.513], [4.922, 8.721, 24.477], [2.806, 3.929, 18.148], [2.479, 5.221, 24.526], [8.594, 9.053, 20.311], [3.142, 9.937, 20.226], [8.878, 6.972, 24.105], [7.732, 8.728, 24.531], [5.875, 8.139, 20.119], [7.229, 8.887, 18.653], [8.276, 0.206, 18.167], [4.871, 6.972, 22.52], [10.174, 5.22, 24.47], [4.871, 3.472, 22.522], [2.151, 3.473, 22.709], [10.174, 8.717, 24.473], [1.236, 4.458, 15.078], [3.631, 10.014, 15.66], [9.806, 4.958, 16.956], [5.804, 0.199, 19.193], [7.079, 5.216, 18.872], [5.998, 8.779, 17.013], [7.4, 6.975, 22.72], [1.066, 3.706, 16.914], [9.652, 3.569, 20.414], [4.88, 5.942, 18.459], [8.699, 5.332, 20.553], [6.341, 3.609, 14.559], [4.003, 7.054, 16.118], [1.924, 1.868, 16.1], [0.096, 4.471, 13.723], [4.661, 2.056, 15.957], [9.92, 2.3, 16.644], [3.413, 0.952, 18.11], [5.108, 3.487, 20.493], [0.437, 3.387, 18.881], [5.902, 3.509, 16.053], [0.844, 1.867, 20.894], [3.573, 5.522, 17.281], [5.585, 3.364, 18.849], [0.995, 8.717, 16.995], [3.374, 1.097, 16.348], [8.689, 3.569, 16.271], [8.926, 8.481, 17.209], [4.348, 8.618, 16.593], [8.223, 3.572, 18.822], [4.126, 0.574, 19.639], [4.277, 4.555, 16.134], [9.028, 3.897, 14.55], [0.203, 7.145, 18.932], [7.112, 2.325, 16.784], [3.698, 2.124, 20.435], [10.176, 7.188, 14.907], [1.869, 5.948, 17.108], [0.505, 10.424, 18.74], [1.031, 8.692, 13.201]]}, "run_times": ["melt and quench of 2 cells with the learned potential PET-MAD, 64 runs (171 atoms): 2,806 to 5,474 s each on 4 vCPUs (AMD EPYC, Intel Xeon).", "r²SCAN relaxation, 127 runs (171 atoms): 115 to 875 s each on 16 vCPUs (AMD EPYC, Intel Xeon).", "HSE06 single point, 4 runs (171 atoms): 516 to 1,240 s each on 16 vCPUs (AMD EPYC, Intel Xeon)."]}